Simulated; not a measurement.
{"title": "The residual resistivity of ZrN (rock salt) with H on sites of N, 2.9 for each 100 of all its sites, which is 6% of its N sites", "composition, at.%": {"Zr": 50.0, "N": 47.1, "H": 2.9}, "the perfect crystal": "ZrN (rock salt), Fm-3m (225)", "series": ["The residual resistivity of ZrN (rock salt) with H on sites of N", "The residual resistivity of ZrN (rock salt) with defects, about 3 for each 100 of all the crystal's sites", "The residual resistivity of nitrides with H on sites of N, about 3 for each 100 of all the crystal's sites"], "method": "The Kubo–Greenwood formula, summed by our own script on the levels and velocities of plane-wave PAW DFT in VASP 6.6.1, in r²SCAN, PBEsol and LDA, all on structures that PBEsol relaxed at 520 eV on 2×2×2 k-points. Each method has one self-consistent run on each cell, on 8 other inequivalent k-points, at 400 eV, with a Gaussian smearing of 0.1 eV and the PBE PAW datasets H, N and Zr_sv. The runs have no spin, and no moments were tried. A periodic cell conducts perfectly by itself, so each one's conductivity, as a mean over directions, was summed with an added scattering rate η of 0.1 to 0.5 eV (a Lorentzian's half width), and fitted to 1/(ρ + aη) + cη. The result is the cells' mean ρ, and the extrapolation is our own. The atoms are at rest, so it leaves out phonons, as well as grain boundaries, surfaces, spin–orbit coupling and localisation beyond the cell.", "structures found by": "Three supercells of different shapes each had 104 Zr and 104 N sites. In each, 6 random N atoms were replaced by H. Each cell was shaken and relaxed on the learned potential PET-MAD, and PBEsol then relaxed its atoms and its cell. The disorder is frozen in, and wasn't annealed. We didn't calculate whether the crystal would hold so much, or would hold it in this form, so a real film may instead have other defects, clusters or a second phase.", "our tests": "We compared about 680 of our results with about 3 defects for each 100 sites, in PBEsol, with the dilute limit by another method and program, which they needn't match exactly. In hosts with ample carriers, about 530 defects with no spin gave a median of 0.99 times that limit, with four fifths between 0.78 and 1.22 times, and all between 0.3 and 2.5. Another 70 weak scatterers, whose limit is under 5 µΩ·cm, gave 0.8 to 2.3 times, and 34 that were run with spin 0.2 to 1.9. In semimetals and other hosts with few carriers, 46 gave 0.1 to 3.3 times. That leaves out the cases that we call unresolved and ten whose guests lay in another place, and no larger amount was compared. The functionals share these errors, so their spread is no bound on them.", "lab check": "This method narrowly passed its lab check on crystals. r²SCAN (or PBEsol, for three with moments) was off by a factor of 1.32 on average, where our limit for passing is 1.35, against the measured residual resistivities of 21 crystals with 2 to 26% of vacancies or solutes. It gave 0.6 to 1.3 times the measured value, but 3.5 times for one nitride whose perfect crystal is unstable. It put in the right order all ten pairs that differ only in amount, and whose measured values differ by over 20%. None had interstitials or exchanged atoms, and none was of NiAl, TiN, Ru, Mo, Rh or Ir.", "results": {"r²SCAN": {"the residual resistivity, in µΩ·cm": 31.4, "the same from each cell alone, µΩ·cm": [40.0, 26.2, 28.0], "the same from η of 0.2 to 0.6 eV, µΩ·cm": 33.7, "the same for the perfect crystal, which should give zero, µΩ·cm": 0.1, "states at the Fermi level, per eV and atom": 0.33, "the perfect crystal's states there": 0.31}, "PBEsol": {"the residual resistivity, in µΩ·cm": 31.6, "the same from each cell alone, µΩ·cm": [40.9, 26.0, 27.9], "the same from η of 0.2 to 0.6 eV, µΩ·cm": 33.9, "the same for the perfect crystal, which should give zero, µΩ·cm": 0.1, "states at the Fermi level, per eV and atom": 0.34, "the perfect crystal's states there": 0.32}, "LDA": {"the residual resistivity, in µΩ·cm": 31.6, "the same from each cell alone, µΩ·cm": [40.8, 26.1, 28.0], "the same from η of 0.2 to 0.6 eV, µΩ·cm": 33.9, "the same for the perfect crystal, which should give zero, µΩ·cm": 0.1, "states at the Fermi level, per eV and atom": 0.34, "the perfect crystal's states there": 0.32}}, "the methods' range, as % of their mean": 1, "the resistivity over the number of defects for each 100 of all the sites, µΩ·cm": {"r²SCAN": 11, "PBEsol": 11, "LDA": 11}, "each element's rough share of the states at the Fermi level within the atoms' spheres, in r²SCAN, %": {"Zr": 83, "N": 17, "H": 0}, "the relaxed cells, in PBEsol": {"density, g/cm³": 7.34, "the perfect crystal's density, g/cm³": 7.4, "swelling over the perfect crystal with as many sites, % by volume (unsure by 0.5 points or more)": 0.1, "the largest principal strain of any cell against the perfect crystal, at equal volumes, % (unsure by up to 2 points)": 0.2, "rms move of the atoms from their sites, Å": 0.02, "shortest and typical distance from an atom of the first element to the nearest of the second, Å": {"H–H": [3.21, 4.81], "H–N": [3.19, 3.22], "H–Zr": [2.23, 2.3], "N–N": [3.19, 3.2], "N–Zr": [2.21, 2.26], "Zr–Zr": [3.13, 3.18]}}, "the first cell": {"vectors, Å": [[6.835, -9.111, 6.83], [-11.384, -6.824, 0.006], [4.566, -6.834, -11.395]], "atoms, Å": [["H", 0.01, -15.94, -4.56], ["H", -2.27, -11.38, -6.84], ["H", 2.27, -13.66, -0.01], ["H", 2.28, -4.56, -4.56], ["H", 4.56, -6.83, -0.01], ["H", 2.28, -18.21, -4.57], ["N", -2.27, -18.22, -4.55], ["N", -2.26, -9.1, -9.11], ["N", 6.83, -15.95, -2.27], ["N", 9.12, -13.66, -2.29], ["N", 0.01, -18.22, -2.26], ["N", 2.3, -11.39, -6.84], ["N", 4.56, -9.11, -6.83], ["N", -4.55, -13.67, -6.83], ["N", 2.29, -13.65, -4.57], ["N", 4.57, -11.39, -4.56], ["N", -4.55, -15.94, -4.55], ["N", 2.3, -15.95, -2.27], ["N", 4.56, -13.67, -2.29], ["N", 6.84, -11.38, -2.28], ["N", -2.27, -15.94, -2.27], ["N", -4.55, -9.1, -6.83], ["N", 4.57, -15.93, -0.01], ["N", 6.85, -13.66, -0.01], ["N", -2.27, -18.21, -0.01], ["N", 0.02, -9.1, -6.84], ["N", 2.29, -6.84, -6.84], ["N", -6.83, -11.38, -6.83], ["N", -2.28, -13.66, -4.55], ["N", 0.01, -11.37, -4.55], ["N", 2.29, -9.12, -4.56], ["N", 4.58, -6.84, -4.57], ["N", -4.54, -11.37, -4.55], ["N", 0.0, -13.66, -2.28], ["N", 2.29, -11.38, -2.29], ["N", 4.56, -9.12, -2.3], ["N", -4.53, -13.66, -2.29], ["N", 0.0, -15.95, 0.0], ["N", 4.57, -11.39, 0.0], ["N", -4.53, -15.95, 0.0], ["N", -4.54, -6.84, -4.55], ["N", 4.56, -13.66, 2.28], ["N", 6.83, -11.37, 2.27], ["N", -2.27, -15.93, 2.27], ["N", -2.28, -9.1, -4.55], ["N", -0.01, -6.85, -4.56], ["N", -6.81, -9.09, -4.56], ["N", -2.27, -11.38, -2.27], ["N", 0.01, -9.11, -2.28], ["N", 2.27, -6.84, -2.28], ["N", -6.82, -11.38, -2.28], ["N", -2.27, -13.66, 0.0], ["N", -0.01, -11.37, 0.0], ["N", 2.28, -9.11, 0.0], ["N", -4.54, -11.37, 0.01], ["N", 0.0, -13.67, 2.29], ["N", 2.29, -11.37, 2.28], ["N", 4.55, -9.12, 2.29], ["N", -4.54, -13.67, 2.29], ["N", -6.83, -6.83, -2.28], ["N", 2.28, -13.66, 4.57], ["N", 4.56, -11.39, 4.55], ["N", -4.54, -15.94, 4.55], ["N", -4.55, -9.11, -2.28], ["N", -2.27, -6.83, -2.28], ["N", 0.0, -4.55, -2.27], ["N", -9.1, -9.1, -2.26], ["N", -2.27, -9.1, 0.01], ["N", -0.01, -6.83, 0.0], ["N", 2.28, -4.55, 0.01], ["N", -6.83, -9.09, 0.0], ["N", -2.27, -11.39, 2.27], ["N", 0.01, -9.11, 2.28], ["N", 2.28, -6.84, 2.28], ["N", -6.83, -11.37, 2.29], ["N", -2.27, -13.67, 4.56], ["N", 0.01, -11.38, 4.55], ["N", 2.28, -9.11, 4.55], ["N", 4.56, -6.83, 4.57], ["N", 0.01, -18.22, -6.86], ["N", -6.82, -4.56, -0.01], ["N", 6.86, -18.22, -4.56], ["N", 9.11, -15.94, -4.56], ["N", 0.01, -20.5, -4.56], ["N", -4.54, -6.84, 0.0], ["N", -2.28, -4.55, 0.0], ["N", -0.01, -2.27, 0.0], ["N", -9.11, -6.84, 0.01], ["N", -4.55, -9.1, 2.28], ["N", -2.28, -6.83, 2.29], ["N", 0.01, -4.55, 2.27], ["N", -4.54, -15.94, -9.12], ["N", 2.3, -15.93, -6.85], ["N", 4.56, -13.67, -6.83], ["N", 6.84, -11.38, -6.85], ["N", -2.27, -15.95, -6.84], ["N", 4.58, -15.94, -4.56], ["N", 6.85, -13.67, -4.56], ["N", -2.27, -13.67, -9.12], ["N", 0.01, -11.38, -9.12], ["N", 2.29, -9.11, -9.11], ["N", 4.58, -6.83, -9.11], ["N", -4.55, -11.38, -9.11], ["N", 0.02, -13.67, -6.84], ["Zr", 6.84, -13.66, -6.85], ["Zr", 2.3, -20.54, -4.55], ["Zr", 4.62, -18.23, -4.55], ["Zr", 6.84, -15.94, -4.56], ["Zr", 9.13, -13.66, -4.57], ["Zr", 0.0, -13.64, -9.1], ["Zr", 2.28, -11.38, -9.12], ["Zr", 4.57, -9.12, -9.11], ["Zr", -2.25, -18.21, -6.83], ["Zr", 0.02, -15.94, -6.87], ["Zr", 2.27, -13.68, -6.83], ["Zr", 4.57, -11.39, -6.84], ["Zr", -0.04, -18.26, -4.55], ["Zr", 2.34, -15.89, -4.56], ["Zr", 4.56, -13.67, -4.55], ["Zr", 6.85, -11.39, -4.57], ["Zr", 0.03, -20.48, -2.29], ["Zr", 2.29, -18.22, -2.23], ["Zr", 4.55, -15.95, -2.29], ["Zr", 6.84, -13.66, -2.28], ["Zr", -4.54, -13.64, -9.1], ["Zr", -2.27, -11.38, -9.17], ["Zr", 0.0, -9.12, -9.11], ["Zr", 2.29, -6.84, -9.11], ["Zr", -4.54, -15.93, -6.84], ["Zr", -2.25, -13.71, -6.83], ["Zr", 0.06, -11.4, -6.84], ["Zr", 2.28, -9.1, -6.84], ["Zr", 4.56, -6.83, -6.84], ["Zr", -2.31, -15.92, -4.56], ["Zr", 0.0, -13.6, -4.56], ["Zr", 2.28, -11.39, -4.55], ["Zr", 4.56, -9.1, -4.55], ["Zr", -2.25, -18.2, -2.28], ["Zr", 0.03, -15.93, -2.24], ["Zr", 2.27, -13.67, -2.34], ["Zr", 4.56, -11.39, -2.27], ["Zr", 0.0, -18.22, -0.01], ["Zr", 2.28, -15.99, -0.01], ["Zr", 4.63, -13.66, -0.01], ["Zr", 6.84, -11.39, 0.01], ["Zr", -4.6, -11.39, -6.85], ["Zr", -2.26, -9.06, -6.84], ["Zr", 0.02, -6.83, -6.82], ["Zr", 2.29, -4.56, -6.87], ["Zr", -4.54, -13.65, -4.55], ["Zr", -2.26, -11.39, -4.51], ["Zr", 0.0, -9.1, -4.56], ["Zr", 2.28, -6.88, -4.55], ["Zr", -4.55, -15.93, -2.26], ["Zr", -2.26, -13.67, -2.3], ["Zr", 0.02, -11.4, -2.27], ["Zr", 2.29, -9.1, -2.27], ["Zr", 4.55, -6.82, -2.34], ["Zr", -2.27, -15.95, -0.01], ["Zr", -0.02, -13.66, 0.0], ["Zr", 2.28, -11.34, 0.0], ["Zr", 4.56, -9.16, -0.01], ["Zr", -2.27, -18.17, 2.29], ["Zr", 0.02, -15.93, 2.28], ["Zr", 2.28, -13.67, 2.32], ["Zr", 4.57, -11.39, 2.26], ["Zr", -6.78, -11.38, -4.54], ["Zr", -4.55, -9.1, -4.55], ["Zr", -2.27, -6.83, -4.56], ["Zr", -0.05, -4.56, -4.55], ["Zr", -4.57, -11.39, -2.26], ["Zr", -2.27, -9.1, -2.28], ["Zr", 0.02, -6.82, -2.3], ["Zr", 2.29, -4.56, -2.22], ["Zr", -4.52, -13.65, 0.0], ["Zr", -2.27, -11.38, 0.0], ["Zr", 0.01, -9.12, 0.0], ["Zr", 2.23, -6.83, -0.01], ["Zr", -4.56, -15.93, 2.27], ["Zr", -2.27, -13.65, 2.29], ["Zr", 0.02, -11.4, 2.28], ["Zr", 2.29, -9.11, 2.27], ["Zr", 4.56, -6.83, 2.32], ["Zr", -2.27, -15.94, 4.55], ["Zr", 0.0, -13.65, 4.55], ["Zr", 2.27, -11.39, 4.55], ["Zr", 4.57, -9.11, 4.55], ["Zr", -6.84, -9.12, -2.29], ["Zr", -4.55, -6.83, -2.29], ["Zr", -2.27, -4.56, -2.28], ["Zr", 0.02, -2.29, -2.29], ["Zr", -6.82, -11.34, -0.01], ["Zr", -4.55, -9.12, -0.01], ["Zr", -2.28, -6.83, 0.0], ["Zr", 0.01, -4.55, -0.01], ["Zr", -4.56, -11.4, 2.28], ["Zr", -2.27, -9.11, 2.29], ["Zr", 0.01, -6.82, 2.28], ["Zr", 2.29, -4.57, 2.28], ["Zr", -4.54, -13.64, 4.56], ["Zr", -2.28, -11.38, 4.53], ["Zr", -0.01, -9.12, 4.56], ["Zr", -9.11, -9.12, -0.01], ["Zr", -6.82, -6.81, 0.01], ["Zr", -4.56, -4.55, 0.02], ["Zr", -2.27, -2.28, 0.01], ["Zr", 11.4, -15.94, -4.56], ["Zr", -6.83, -9.1, 2.29]]}, "run_times": ["relaxations with the learned potential PET-MAD, and not DFT, 4 runs (208 atoms): 23 to 29 s each on 4 vCPUs (AMD EPYC).", "PBEsol relaxation, in VASP, 4 runs (208 atoms): 1,912 to 3,823 s each on 32 vCPUs (AMD EPYC, Intel Xeon).", "r²SCAN single point with optical matrix elements, in VASP, 6 runs (208 atoms): 1,809 to 4,081 s each on 32 vCPUs (AMD EPYC, Intel Xeon).", "PBEsol single point with optical matrix elements, in VASP, 6 runs (208 atoms): 1,784 to 2,317 s each on 32 vCPUs (AMD EPYC, Intel Xeon).", "LDA single point with optical matrix elements, in VASP, 6 runs (208 atoms): 1,789 to 2,803 s each on 32 vCPUs (AMD EPYC, Intel Xeon)."]}